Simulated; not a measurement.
{"formula": "LaCu2Zn4", "space_group": "I4/mmm", "property": "electric field gradients and quadrupole couplings", "method": {"name": "r²SCAN", "program": "dft", "known_error": "In our tests on 74 crystals, 83 quadrupole couplings of various elements lay typically 10% from the measured ones, and within 25% four times in five, though small ones can be far off."}, "notes": ["The gradients are for atoms at rest. Vzz is the tensor's principal value of largest size. A coupling is the size of eQVzz/h, for the isotope's tabulated quadrupole moment Q (Stone, IAEA, INDC(NDS)-0833, 2021)."], "caution": "Some of these results are doubtful; see the notes after them.", "structure": {"cell": {"a": 6.645, "c": 5.115}, "sites": [["La", "2a", 0, 0, 0], ["Cu", "4d", 0, 0.5, 0.25], ["Zn", "8h", 0.3087, 0.3087, 0]], "relaxed_in": "r²SCAN", "starting_structure": "a calculated one from the Alexandria database"}, "values": {"sites": {"La": {"Vzz_1e21_V_per_m2": -3.12, "asymmetry": 0.0, "isotope": "139La", "quadrupole_coupling_size_MHz": 15.5, "highest_NQR_line_MHz": 3.33}, "Cu": {"Vzz_1e21_V_per_m2": -1.83, "asymmetry": 0.0, "Vzz_axis": "along c (towards a neighbouring Cu)", "isotope": "63Cu", "quadrupole_coupling_size_MHz": 9.72, "highest_NQR_line_MHz": 4.86}, "Zn": {"Vzz_1e21_V_per_m2": 3.33, "asymmetry": 0.37, "isotope": "67Zn", "quadrupole_coupling_size_MHz": 9.83, "highest_NQR_line_MHz": 2.87}}}, "ground_state": {"method": "r²SCAN", "program": "dft", "energy_above_hull_meV_per_atom": 95, "magnetic_order": "none"}, "notes_on_the_results": {"notes": ["By Löwdin's projections, Cu's d orbitals hold 9.80 electrons, and dxy + dx²−y² − (dxz + dyz)/2 − dz² is −0.01, with z along the axis of Vzz. These counts move charge from anions to cations, so they compare only between sites with like neighbours, and to about 0.03 electron. A positive imbalance makes Vzz more positive, but uneven p orbitals, which aren't counted, often outweigh it.", "At La and Zn, a coarser mesh of k-points may change the gradient by up to a quarter, or by 0.04 × 10²¹ V/m² where it is small."]}, "run_times": {"this_property": ["r²SCAN single point with electric field gradients (7 atoms, 16×16×16 k-mesh): 13 s on 16 vCPUs (AMD EPYC).", "r²SCAN single point with electric field gradients (7 atoms, 13×13×13 k-mesh): 33 s on 4 vCPUs (Intel Xeon).", "r²SCAN single point (7 atoms, 768 k-points): 21 s on 4 vCPUs (Intel Xeon).", "Together these used 7.1 vCPU-minutes."]}}